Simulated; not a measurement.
{"formula": "Al2Mo3O12", "space_group": "Pbcn", "property": "relaxed structure and ground state", "method": {"name": "PBEsol", "program": "dft", "in_general": "The crystal is relaxed with density functional theory in a plane-wave PAW code, using PBEsol, a GGA functional, with spin. DFT starts from a learned potential's guess (PET-MAD or PET-OMat) where that lies near the starting structure, and from the starting structure too where the guess goes far. A few collinear magnetic orders are tried wherever a moment survives, and the relaxation keeps the starting symmetry unless such an order lowers it. All this is at 0 K, for perfectly ordered crystals, without zero-point energy, spin–orbit coupling, a Hubbard U or long-range dispersion forces."}, "structure": {"cell": {"a": 12.613, "b": 9.061, "c": 9.155}, "sites": [["Al", "8d", 0.1188, 0.2503, 0.0348], ["Mo", "4c", 0, 0.5249, 0.25], ["Mo", "8d", 0.1448, 0.104, 0.3813], ["O", "8d", 0.0217, 0.1821, 0.4271], ["O", "8d", 0.0645, 0.3638, 0.8797], ["O", "8d", 0.0948, 0.4117, 0.1634], ["O", "8d", 0.1395, 0.0882, 0.9091], ["O", "8d", 0.1695, 0.1383, 0.1946], ["O", "8d", 0.2445, 0.182, 0.4918]], "relaxed_in": "PBEsol", "starting_structure": "a measured one from the Crystallography Open Database", "before_relaxation": {"space_group": "P2_1/c", "cell": {"a": 15.425, "b": 9.044, "c": 15.38, "beta": 109}, "sites": [["Al", "4e", 0.05, 0.046, 0.177], ["Al", "4e", 0.179, 0.029, 0.562], ["Al", "4e", 0.313, 0.526, 0.432], ["Al", "4e", 0.42, 0.521, 0.811], ["Mo", "4e", 0.018, 0.745, 0.0154], ["Mo", "4e", 0.1318, 0.122, 0.7738], ["Mo", "4e", 0.2194, 0.626, 0.8663], ["Mo", "4e", 0.2563, 0.111, 0.113], ["Mo", "4e", 0.3805, 0.618, 0.2335], ["Mo", "4e", 0.4888, 0.247, 0.4923], ["O", "4e", 0.0095, 0.608, 0.5897], ["O", "4e", 0.0155, 0.68, 0.4064], ["O", "4e", 0.046, 0.501, 0.2805], ["O", "4e", 0.0737, 0.128, 0.5022], ["O", "4e", 0.0958, 0.19, 0.2648], ["O", "4e", 0.1197, 0.646, 0.0667], ["O", "4e", 0.1236, 0.599, 0.7616], ["O", "4e", 0.1482, 0.069, 0.1282], ["O", "4e", 0.1676, 0.083, 0.6779], ["O", "4e", 0.2013, 0.528, 0.9563], ["O", "4e", 0.2314, 0.105, 0.8707], ["O", "4e", 0.2307, 0.683, 0.3892], ["O", "4e", 0.2506, 0.208, 0.5708], ["O", "4e", 0.2727, 0.515, 0.5369], ["O", "4e", 0.2946, 0.57, 0.1326], ["O", "4e", 0.3225, 0.557, 0.8495], ["O", "4e", 0.3445, 0.098, 0.2175], ["O", "4e", 0.3562, 0.563, 0.3312], ["O", "4e", 0.397, 0.697, 0.7363], ["O", "4e", 0.4036, 0.115, 0.986], ["O", "4e", 0.4073, 0.673, 0.5047], ["O", "4e", 0.4471, 0.139, 0.3917], ["O", "4e", 0.4817, 0.52, 0.2317], ["O", "4e", 0.498, 0.642, 0.9096]]}}, "values": {"volume_Å3_per_atom": 15.39, "density_g_per_cm3": 3.39, "formation_energy_eV_per_atom": -2.322, "band_gap_eV": 3.8, "least_direct_gap_eV": 3.86, "magnetic_order": "none"}, "measured": ["The calculation began from the structure of COD 1530062 (Harrison et al., Journal of Solid State Chemistry, 1988)."], "notes_on_the_results": {"notes": ["Relaxed Al₂Mo₃O₁₂: space group Pbcn, 68 atoms in the primitive cell, 15.39 Å³ per atom, 3.39 g/cm³", "The crystal began in space group P2_1/c with 136 atoms in the primitive cell, and ended within 0.03 Å of this higher symmetry.", "Neighbours: Al has 6 O at 1.87 to 1.91 Å [AlO₆ octahedron]. Mo1 and Mo2 have 4 O at 1.76 Å [MoO₄ tetrahedron]. O1, O2, O3, O4, O5 and O6 have 1 Mo at 1.76 Å and 1 Al at 1.87 to 1.91 Å (Mo–O–Al 142 to 174°). The shortest Al–Mo distance is 3.45 Å.", "DFT ends in this structure from a learned potential's guess, which lay near the starting structure.", "Formation energy: −2.322 eV per atom, from fcc Al (space group Fm-3m), bcc Mo (space group Im-3m) and O₂ molecules.", "Magnetism: no moments survive from a start with parallel spins.", "Band gap (PBEsol): 3.80 eV, indirect, from Γ to a point near k = (0, 0.42, 0). At their nearest, the two edges' k-points lie 0.29 Å⁻¹ apart. The least direct gap is 3.86 eV, at a point near k = (0, 0.17, 0). Here k is in the reciprocal axes of the conventional cell."]}, "run_times": {"this_calculation": ["The learned potential PET-MAD, first guess at the structure, which DFT may not use (136 atoms): 55 s on 4 vCPUs (AMD EPYC).", "PBEsol single point, 3 runs: from 12 s (68 atoms, 36 k-points) to 70 s (136 atoms, 9 k-points, spin-polarised) on 16 vCPUs, summing to 98 s.", "PBEsol relaxation, 4 runs: from 13 s (68 atoms, 8 k-points, 2 steps) to 84 s (136 atoms, 9 k-points, 10 steps) on 16 vCPUs, summing to 3.2 min.", "PBEsol single point with band energies, 3 runs (68 atoms, 8 k-points): from 14 s (bands at 15 k-points) to 34 s (bands at 48 k-points) on 16 vCPUs, summing to 63 s.", "Together these used 98 vCPU-minutes."]}}